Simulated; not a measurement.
{"formula": "Hf2Mo3Si4", "space_group": "P2_1/c", "property": "orbital make-up of the electronic states", "method": {"name": "r²SCAN, with Löwdin's projections of the states", "program": "our DFT code", "known_error": "In our tests on 61 crystals, our DFT code and VASP agreed within 0.05 eV on a centre and 1 point on a share nine times in ten, but another choice of orbitals often changes a share by 10 to 60% of itself, and typically moves a centre by 0.1 eV, or by 0.3 for an early metal's d and 0.7 for a metal's p."}, "notes": ["Our DFT code projects the states on free atoms' orbitals, made orthogonal by Löwdin's method, and our own script averages over energy, so counts and shares are approximate.", "A shell's centre is the mean energy of the middle 80% of its filled states, over all its element's atoms, and its marks are the means around their 10% and 90% points. Its count includes its share of the bonds, so a formally empty shell has one too.", "Energies are from the Fermi level, and states are counted down to −17 eV. A shell may have gaps between its marks, so its centre is a mean and needn't be a level. Weight in a distant band can pull a mark far out, and the centre too.", "Densities of states are of both spins, and are converged to about 5%, except beside narrow peaks and in dips. Those at the Fermi level are averaged over about 0.1 eV, so beside a steep edge they take in its tail.", "The rest of the states lies in shells that aren't named, such as most elements' outer s, or in no orbital, as between the atoms. Most metals' empty p shells aren't projected on, so their neighbours' counts and shares take in part of that weight.", "These states are calculated without spin–orbit coupling, which would split Hf 5d."], "caution": "The crystal's structure or ground state is in some doubt; see the notes after the results.", "structure": {"cell": {"a": 6.683, "b": 6.708, "c": 6.54, "beta": 109.23}, "sites": [["Hf", "4e", 0.307, 0.1695, 0.4368], ["Mo", "2a", 0, 0, 0], ["Mo", "4e", 0.2594, 0.6638, 0.2498], ["Si", "4e", 0.0007, 0.6314, 0.869], ["Si", "4e", 0.4158, 0.5413, 0.6386]], "relaxed_in": "r²SCAN", "starting_structure": "a calculated one from the Alexandria database"}, "values": {"filled_shells": {"Hf 5d": {"electrons_per_atom": 3.2, "centre_eV": -3.23, "lower_mark_eV": -7.7, "upper_mark_eV": -0.9}, "Mo 4d": {"electrons_per_atom": 5.5, "centre_eV": -3.03, "lower_mark_eV": -6.5, "upper_mark_eV": -0.6}, "Si 3p": {"electrons_per_atom": 2.8, "centre_eV": -4.3, "lower_mark_eV": -7.4, "upper_mark_eV": -2.2}}, "states_at_the_fermi_level_per_eV_per_atom": 0.58, "mean_states_per_eV_per_atom_in_ranges_from_the_fermi_level": {"−1.5 to 0 eV": 0.37, "−0.3 to 0 eV": 0.47, "0 to 0.3 eV": 0.6, "0 to 1.5 eV": 0.67}, "shares_at_the_fermi_level_percent": {"Mo 4d": 65, "Hf 5d": 21, "Si 3p": 9, "the rest": 6}, "states_at_the_fermi_level_per_eV_per_atom_of_its_element": {"Hf 5d": 0.54, "Mo 4d": 1.13, "Si 3p": 0.12}}, "ground_state": {"method": "r²SCAN", "program": "our DFT code", "energy_above_hull_meV_per_atom": 14, "magnetic_order": "none"}, "notes_on_the_results": {"notes": ["Within 1.5 eV of the Fermi level the density of states, per eV and atom and averaged over about 0.1 eV, is highest (0.92) at +1.35 eV. Within 1.5 eV of the Fermi level it is lowest (0.15) at −1.10 eV.", "The remaining notes are on the crystal's structure and ground state.", "The crystal lies 14 meV per atom above another structure of this formula, one from the Materials Project in space group Pnma."]}, "run_times": {"this_property": ["Our DFT code, r²SCAN single point with density of states (18 atoms, 6×6×6 k-mesh, 1,210-point k-mesh for the density of states): 2.8 min on 16 vCPUs (Intel Xeon)."]}}